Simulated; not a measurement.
{"title": "Electromigration: the electrons' wind on Rh as it jumps into a vacancy of RhSi", "method": "Plane-wave PAW DFT, at 570 eV with a Fermi–Dirac smearing of 0.1 eV and no spin–orbit coupling, in a cell of 128 sites at the cold lattice. r²SCAN relaxed this named jump's ends, from shaken starts, and its path, by a nudged elastic band of five images that also tried three routes to the side, and searched its start and top for lower electronic states. Other routes through the crystal weren't searched here. On a spline through that band, and with no further relaxation, 11 images gave self-consistent Hamiltonians on 4×4×4 k-points, which the program projected on s, p and d orbitals on 2×2×2. The highest energy is that of a parabola through the top three. The wind is from our own script, and not from that program. It sets each Hamiltonian into the infinite crystal, solves for the scattered waves at the Fermi level (broadened by 0.06 eV) to all orders, fills them as a current would with one relaxation time for all, and sums their work on the atom and its yielding neighbours. Between images it interpolates the Hamiltonians by a cubic, and takes more points of that wherever the force peaks. PBEsol, RPBE and LAK take the same path, scaled to each one's own volume of the crystal, and start from the same spin state. This is a jump in the bulk, whereas atoms in a thin line mostly move along its boundaries and faces. LAK's energies aren't given.", "our tests": "From cells of 64 sites to ones of 108 or 125, r²SCAN's K changed by 1 to 11% for the own atoms of Al, Cu and Mo, by 9 µΩ·cm (over half of a value near zero) for Rh's, and by 40% for Ni in NiAl. From about 100 sites to twice as many, it changed by 7% for that jump and by 4% for one of Al in CuAl2. Twice as many images changed it by 2% or less for Mn in Cu and Nb in Al3Nb, by 3 and 12 µΩ·cm (17% and nearly all, of values near zero) for Ir in IrAl and Rh in RhSi, and by 6 to 48% for Co in Cu, Rh, Ir, W and Co2Si, whose electronic state seems to switch on the way. A band of 11 images changed it by at most 5% in five crooked jumps, and twice the broadening raised Mo's by 11%. On unrelaxed jumps in PBEsol, a rough second route through the program's own linear response gave the force at the top within about 15% in Cu and Al and 35% in Mo. The single relaxation time is untested, and matters most where electrons and holes nearly cancel.", "lab check": "This method missed its lab check. Against 14 firmly measured effective charges times resistivities, nearly all in noble or simple metals, the main method had the wrong sign in 1 (sodium, whose cold cell distorted), and erred by a factor of 1.7 on average, with a wrong sign counted as tenfold. Against 14 less certain ones it had the wrong sign in 4, and the factor was 3.3. In transition metals its sign was wrong in 3 of 4. Most measurements include the direct force, and laboratories differ severalfold. We found none for Ru, Mo, Rh, Ir, W or a compound.", "host": {"formula": "RhSi", "structure": "MnP type", "space group": "Pnma (62)", "a, b and c in r²SCAN, Å": [5.545, 3.095, 6.372]}, "jump": {"sites": "from the Rh site to another", "length, Å": 2.84, "in units of a, b and c": [-0.5, 0.0, -0.1], "its path, in r²SCAN": "With its copies this jump leads only along chains. By itself it then carries matter only that way, so K along the jump needn't be that of the drift."}, "result": {"about": "K is the current's work over the whole jump, divided by the jump's length, the charge e and the current density. It's negative where the atom is pushed along the electrons' flow, towards the anode, and K over the metal's resistivity is the wind's part of this jump's effective charge Z*. The field's direct force isn't in it. An element's measured Z* combines all the jumps that carry it through the crystal, and a solute's also has the flow of vacancies around it.", "the wind's coefficient K, in µΩ·cm, for a current along the jump": {"r²SCAN": -13, "PBEsol": -13, "RPBE": 19, "LAK": 5}, "K with the Fermi level 0.05 eV lower and higher, in r²SCAN": [-120, 2], "direction": "The direction is uncertain, as a value lies within 20 µΩ·cm of zero or changes sign with the Fermi level. K's real sign may be the opposite, since this method often had the wrong sign against the few, uncertain measurements in transition metals. This record's doubts may reach the sign too.", "K for other currents, over the jump's length in their direction, in r²SCAN": {"along a": -90}, "the size of its mean force at 10 MA/cm², in r²SCAN, eV/µm": 0.013, "the highest energy over the start, with no current, eV": {"r²SCAN": 2.63, "PBEsol": 2.64, "RPBE": 2.35}, "rates": {"about": "The common logarithm of (kT/h) exp(−E/kT), per second, for this jump once the vacancy is there, with the highest energy as E. The prefactor is assumed, so it may be a power of ten or two off. In our tests, larger cells changed such barriers by up to 7%, or by up to about 2.5 powers of ten at 105 °C.", "105 °C": {"r²SCAN": -22.2, "PBEsol": -22.3, "RPBE": -18.4}, "400 °C": {"r²SCAN": -6.5, "PBEsol": -6.6, "RPBE": -4.4}}}, "along the path, in r²SCAN": {"the atom's progress along the jump at each image, Å": [0.05, 0.19, 0.41, 0.73, 1.07, 1.4, 1.72, 2.05, 2.35, 2.59, 2.78], "energy at each image, eV": [0.0, 0.18, 0.72, 1.65, 2.45, 2.62, 2.42, 1.93, 0.98, 0.25, 0.0], "K in each stretch between images, µΩ·cm": [435, -59, 9, 1093, -472, -881, -446, 387, 70, -16], "its nearest atoms in r²SCAN, Å": {"at the start": ["1 Si at 2.36", "2 Si at 2.37", "1 Si at 2.48", "2 Si at 2.54"], "at the top": ["2 Si at 2.27", "1 Si at 2.31"]}, "the whole defect's resistivity, µΩ·cm per at.%": {"by our script, with Ziman's formula, along the jump": {"at the start": 189.0, "at the middle image": 472.0}, "at the start, as a mean over directions": {"by that formula": 95.2, "by the program's own solver, in r²SCAN": 85.5}}}, "doubts": ["Some of these results are doubtful; see the notes after them."], "series": ["The electrons' wind on the host atoms in conductors for wiring"], "structures, in r²SCAN": {"crystal": {"primitive vectors, Å": [[0.0, -3.0947, 0.0], [-5.545, 0.0, 0.0], [0.0, 0.0, -6.3721]], "atoms, Å": ["Si -1.7534 -2.3211 -0.3642", "Si -3.7915 -0.7737 -6.008", "Si -4.5259 -2.3211 -2.8219", "Si -1.0191 -0.7737 -3.5502", "Rh -2.7604 -2.3211 -4.4763", "Rh -2.7846 -0.7737 -1.8959", "Rh -5.5329 -2.3211 -5.0819", "Rh -0.0121 -0.7737 -1.2902"], "supercell, in primitive vectors": [[0, 0, -2], [0, -2, -1], [-4, 0, -1]]}, "the jump's two sites, Å": [[-2.7604, -2.3211, -4.4763], [-5.5329, -2.3211, -5.0819]], "the atom and its nearest at the start, from its first site": ["Rh -0.048 0 0.006", "Si -1.739 0 1.654", "Si -1.096 -1.519 -1.485", "Si -1.096 1.518 -1.485", "Si 0.98 0 -2.246", "Si 1.747 -1.55 0.928", "Si 1.747 1.55 0.928", "Rh 2.763 0 -0.607", "Rh -0.017 -1.549 2.579", "Rh -0.017 1.549 2.579", "Rh -0.004 -3.083 0.006", "Rh -0.004 3.083 0.006", "Si -1.769 -3.093 1.642", "Si -1.769 3.093 1.642", "Si 0.988 -3.074 -2.248", "Si 0.988 3.075 -2.248", "Rh -0.036 -1.541 -3.792", "Rh -0.036 1.541 -3.792", "Si -3.79 -1.484 0.864", "Si -3.79 1.484 0.864"], "the atom and its nearest at the top, from its first site": ["Rh -1.349 0.003 -0.139", "Si -1.017 1.697 -1.618", "Si -1.018 -1.695 -1.615", "Si -1.794 0 2.126", "Si -3.711 1.401 0.876", "Si -3.711 -1.402 0.876", "Si 0.884 0 -2.139", "Rh -0.039 1.607 2.542", "Rh -0.039 -1.607 2.542", "Rh -2.767 3.06 -0.58", "Rh -2.768 -3.061 -0.58", "Rh 0.009 3.141 0.01", "Rh 0.009 -3.141 0.009", "Si 1.694 1.529 0.882", "Si 1.694 -1.529 0.882", "Si -1.771 3.138 1.64", "Si -1.771 -3.138 1.64", "Rh -2.814 1.57 -3.172", "Rh -2.814 -1.57 -3.171", "Si -4.511 0 -2.246"]}, "notes_on_the_results": {"doubts": ["This crystal has few carriers, and our tests were in good metals, so K may be far off."]}, "run_times": ["r²SCAN relaxation of the perfect crystal (8 atoms): 25 s on 8 vCPUs (AMD EPYC).", "r²SCAN relaxations and nudged elastic band in the DFT code (127 atoms): 5,873 s on 16 vCPUs (AMD EPYC).", "r²SCAN single points along a jump, with their models in local orbitals, in the DFT code (127 atoms): 4,229 s on 32 vCPUs (AMD EPYC).", "PBEsol stresses of the perfect crystal, for its volume, in the DFT code (8 atoms): 35 s on 8 vCPUs (AMD EPYC).", "PBEsol single points along a jump, with their models in local orbitals, in the DFT code (127 atoms): 3,579 s on 32 vCPUs (Intel Xeon).", "RPBE stresses of the perfect crystal, for its volume, in the DFT code (8 atoms): 33 s on 8 vCPUs (AMD EPYC).", "RPBE single points along a jump, with their models in local orbitals, in the DFT code (127 atoms): 5,617 s on 32 vCPUs (Intel Xeon).", "LAK stresses of the perfect crystal, for its volume, in the DFT code (8 atoms): 53 s on 8 vCPUs (AMD EPYC).", "LAK single points along a jump, with their models in local orbitals, in the DFT code (127 atoms): 4,248 s on 32 vCPUs (Intel Xeon).", "r²SCAN residual resistivity in the DFT code (127 atoms): 391 s on 16 vCPUs (AMD EPYC)."]}